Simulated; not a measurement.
{"formula": "Y3Cu3Ga", "space_group": "C2/m", "property": "plasma frequency and Fermi velocity", "method": {"name": "r²SCAN", "program": "The DFT code and BoltzTraP2 26.3.1", "known_error": "In our tests on 28 metals, its plasma frequencies missed the measured ones by 13% in the median and were mostly too high, most of all in the magnets Fe and FeSn, at 1.7 and 2.6 times the measured."}, "notes": ["BoltzTraP2 interpolated the bands from 1710 irreducible k-points. The sums over the Fermi surface are at 300 K, without spin–orbit coupling. The plasma frequency is Drude's, unscreened. All electrons are taken to have one mean free path λ, which isn't calculated. Correlations that make electrons heavier are left out."], "values": {"plasma_frequency_eV": 2.81, "rms_fermi_velocity_1e5_m_per_s": 2.88, "resistivity_times_mean_free_path_1e-16_ohm_m2": 19.0, "lowest_plasma_frequency_eV": 2.08, "highest_plasma_frequency_eV": 3.78, "resistivity_times_mean_free_path_along_best_axis_1e-16_ohm_m2": 10.8, "resistivity_times_mean_free_path_along_worst_axis_1e-16_ohm_m2": 32.5}, "structure": {"cell": {"a": 10.172, "b": 4.162, "c": 14.492, "beta": 109.51}, "sites": [["Y", "4i", 0.0409, 0, 0.3919], ["Y", "4i", 0.1039, 0, 0.921], ["Y", "4i", 0.2533, 0, 0.2328], ["Cu", "4i", 0.368, 0, 0.4574], ["Cu", "4i", 0.3983, 0, 0.9224], ["Cu", "4i", 0.4555, 0, 0.7668], ["Ga", "4i", 0.2527, 0, 0.6072]], "relaxed_in": "r²SCAN", "starting_structure": "a calculated one from the Alexandria database"}, "ground_state": {"method": "r²SCAN", "program": "dft", "energy_above_hull_meV_per_atom": 45, "magnetic_order": "none"}, "notes_on_the_results": {"notes": ["The plasma frequency is 3.78 eV along b, 2.26 at 22° from [101] and 2.08 along [10−1], with a root mean square of 2.81. On their own k-mesh, these sums have 0.76 states per eV and atom at the Fermi level.", "The resistivity times λ is 10.8 × 10⁻¹⁶ Ω m² along b, 28.9 at 10° from [101] and 32.5 at 11° from [10−1], with a harmonic mean of 19.0."]}, "run_times": {"this_property": ["r²SCAN single point with band energies, 9 runs (14 atoms, 144 k-points): from 38 s (bands at 570 k-points) to 1.8 min (bands at 320 k-points) on 16 vCPUs, summing to 9.7 min.", "BoltzTraP2, band interpolation and Boltzmann transport, 4 runs (14 atoms, 12 bands): from 3 s (82 irreducible k-points) to 17 s (1,710 irreducible k-points) on 4 vCPUs (AMD EPYC), summing to 28 s.", "Together these used 2.6 vCPU-hours."]}}